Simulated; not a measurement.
{"title": "The residual resistivity of NbSi2 (C40) with Si on sites of Nb, 5.8 for each 100 of all its sites, which is 17% of its Nb sites", "composition, at.%": {"Nb": 27.5, "Si": 72.5}, "the perfect crystal": "NbSi2 (C40), P6_222 (180)", "series": ["The residual resistivity of NbSi2 (C40) with Si on sites of Nb", "The residual resistivity of NbSi2 (C40) with defects, about 6 for each 100 of all the crystal's sites", "The residual resistivity of silicides with Si on sites of the other element, about 6 for each 100 of all the crystal's sites"], "method": "The Kubo–Greenwood formula, summed by our own script on the levels and velocities of plane-wave PAW DFT in VASP 6.6.1, in r²SCAN, PBEsol and LDA, all on structures that PBEsol relaxed at 400 eV on 2×2×2 k-points. Each method has one self-consistent run on each cell, on 8 other inequivalent k-points, at 400 eV, with a Gaussian smearing of 0.1 eV and the PBE PAW datasets Si and Nb_pv. The runs have no spin, and no moments were tried. A periodic cell conducts perfectly by itself, so each one's conductivity, as a mean over directions, was summed with an added scattering rate η of 0.1 to 0.5 eV (a Lorentzian's half width), and fitted to 1/(ρ + aη) + cη. The result is the cells' mean ρ, and the extrapolation is our own. The atoms are at rest, so it leaves out phonons, as well as grain boundaries, surfaces, spin–orbit coupling and localisation beyond the cell.", "structures found by": "Three supercells of different shapes each had 63 Nb and 126 Si sites. In each, 11 random Nb atoms were replaced by Si. Each cell was shaken and relaxed on the learned potential PET-MAD, and PBEsol then relaxed its atoms and its cell. The disorder is frozen in, and wasn't annealed. We didn't calculate whether the crystal would hold so much, or would hold it in this form, so a real film may instead have other defects, clusters or a second phase.", "our tests": "We compared about 680 of our results with about 3 defects for each 100 sites, in PBEsol, with the dilute limit by another method and program, which they needn't match exactly. In hosts with ample carriers, about 530 defects with no spin gave a median of 0.99 times that limit, with four fifths between 0.78 and 1.22 times, and all between 0.3 and 2.5. Another 70 weak scatterers, whose limit is under 5 µΩ·cm, gave 0.8 to 2.3 times, and 34 that were run with spin 0.2 to 1.9. In semimetals and other hosts with few carriers, 46 gave 0.1 to 3.3 times. That leaves out the cases that we call unresolved and ten whose guests lay in another place, and no larger amount was compared. The functionals share these errors, so their spread is no bound on them.", "lab check": "This method narrowly passed its lab check on crystals. r²SCAN (or PBEsol, for three with moments) was off by a factor of 1.32 on average, where our limit for passing is 1.35, against the measured residual resistivities of 21 crystals with 2 to 26% of vacancies or solutes. It gave 0.6 to 1.3 times the measured value, but 3.5 times for one nitride whose perfect crystal is unstable. It put in the right order all ten pairs that differ only in amount, and whose measured values differ by over 20%. None had interstitials or exchanged atoms, and none was of NiAl, TiN, Ru, Mo, Rh or Ir.", "doubts": ["Some of these results are doubtful; see the notes after them."], "results": {"r²SCAN": {"the residual resistivity, in µΩ·cm": 196, "the same from each cell alone, µΩ·cm": [195, 215, 180], "the same from η of 0.2 to 0.6 eV, µΩ·cm": 199, "the same for the perfect crystal, which should give zero, µΩ·cm": 6.4, "states at the Fermi level, per eV and atom": 0.3, "the perfect crystal's states there": 0.37}, "PBEsol": {"the residual resistivity, in µΩ·cm": 188, "the same from each cell alone, µΩ·cm": [185, 207, 171], "the same from η of 0.2 to 0.6 eV, µΩ·cm": 191, "the same for the perfect crystal, which should give zero, µΩ·cm": 7.4, "states at the Fermi level, per eV and atom": 0.32, "the perfect crystal's states there": 0.4}, "LDA": {"the residual resistivity, in µΩ·cm": 188, "the same from each cell alone, µΩ·cm": [185, 207, 172], "the same from η of 0.2 to 0.6 eV, µΩ·cm": 191, "the same for the perfect crystal, which should give zero, µΩ·cm": 7.4, "states at the Fermi level, per eV and atom": 0.33, "the perfect crystal's states there": 0.4}}, "the methods' range, as % of their mean": 4, "the resistivity over the number of defects for each 100 of all the sites, µΩ·cm": {"r²SCAN": 34, "PBEsol": 32, "LDA": 32}, "each element's rough share of the states at the Fermi level within the atoms' spheres, in r²SCAN, %": {"Nb": 73, "Si": 27}, "the relaxed cells, in PBEsol": {"density, g/cm³": 5.25, "the perfect crystal's density, g/cm³": 5.71, "swelling over the perfect crystal with as many sites, % by volume (unsure by 0.5 points or more)": 0.7, "the largest principal strain of any cell against the perfect crystal, at equal volumes, % (unsure by up to 2 points)": 1.0, "rms move of the atoms from their sites, Å": 0.24, "shortest and typical distance from an atom of the first element to the nearest of the second, Å": {"Nb–Nb": [3.16, 3.22], "Nb–Si": [2.52, 2.6], "Si–Si": [2.34, 2.54]}}, "the first cell": {"vectors, Å": [[-11.98, 4.123, -0.067], [2.323, 4.124, -13.216], [-7.222, -12.362, -6.651]], "atoms, Å": [["Si", -9.77, -4.68, -16.68], ["Si", -9.54, -1.42, -16.63], ["Si", -13.33, -0.6, -14.4], ["Si", -13.12, -4.73, -5.65], ["Si", -11.94, -3.08, -16.59], ["Si", -8.63, -3.32, -14.57], ["Si", -13.13, -7.58, -5.63], ["Si", -7.29, -5.38, -10.02], ["Si", -10.93, -4.75, -7.87], ["Si", -8.44, -4.66, -12.31], ["Si", -9.66, -6.91, -10.04], ["Si", -6.18, -7.36, -7.64], ["Si", -8.44, -7.49, -12.23], ["Si", -5.84, -2.03, -14.3], ["Si", -4.85, -4.51, -16.58], ["Si", -4.86, -2.06, -16.94], ["Si", -8.61, -0.38, -14.43], ["Si", -8.47, -4.77, -5.53], ["Si", -7.34, -2.66, -16.57], ["Si", -3.65, -3.44, -14.32], ["Si", -8.48, -7.48, -5.65], ["Si", -9.64, -1.29, -10.05], ["Si", -13.29, -0.62, -7.8], ["Si", -10.79, -0.58, -12.22], ["Si", -12.06, -2.8, -10.04], ["Si", -8.55, -3.36, -7.74], ["Si", -10.89, -3.38, -12.23], ["Si", -9.03, 2.23, -14.48], ["Si", -7.11, 0.26, -16.36], ["Si", -9.69, -1.43, -3.24], ["Si", -11.1, 3.58, -14.39], ["Si", -10.7, -0.69, -5.63], ["Si", -12.28, -3.01, -3.43], ["Si", -5.96, 0.59, -14.23], ["Si", -10.76, -3.48, -5.7], ["Si", -5.72, -6.16, -11.76], ["Si", -14.44, -1.31, -9.96], ["Si", -6.19, -4.79, -7.72], ["Si", -3.52, -4.7, -12.12], ["Si", -4.83, -7.0, -9.73], ["Si", -13.19, -3.43, -7.83], ["Si", -15.64, -3.46, -12.24], ["Si", -5.39, -6.02, -5.48], ["Si", -12.01, -0.66, -16.6], ["Si", -14.38, -1.39, -3.38], ["Si", -3.65, -0.61, -14.27], ["Si", -3.36, -4.66, -5.5], ["Si", -2.23, -2.92, -16.53], ["Si", -11.11, 0.7, -14.46], ["Si", -15.35, -3.46, -5.49], ["Si", -4.88, -1.34, -9.84], ["Si", -8.58, -0.71, -7.76], ["Si", -5.98, -0.69, -12.02], ["Si", -7.28, -2.75, -9.91], ["Si", -3.64, -3.43, -7.72], ["Si", -6.1, -3.34, -12.12], ["Si", -8.06, -1.77, -5.41], ["Si", -4.82, -1.38, -3.28], ["Si", -6.14, 3.4, -14.27], ["Si", -5.84, -0.47, -5.44], ["Si", -7.15, -2.88, -3.27], ["Si", -1.3, 0.71, -14.33], ["Si", -6.11, -3.55, -5.49], ["Si", -7.28, 2.79, -9.94], ["Si", -10.9, 3.47, -7.79], ["Si", -8.38, 3.42, -12.19], ["Si", -9.66, 1.33, -9.98], ["Si", -6.11, 0.76, -7.68], ["Si", -8.42, 0.79, -12.14], ["Si", -7.19, 2.65, -3.4], ["Si", -10.83, 3.41, -1.16], ["Si", -8.37, 3.43, -5.57], ["Si", -9.62, 1.29, -3.34], ["Si", -5.98, 0.63, -1.09], ["Si", -8.4, 0.78, -5.5], ["Si", -12.03, 2.81, -10.0], ["Si", -3.72, -0.63, -7.7], ["Si", -1.21, -0.63, -12.09], ["Si", -2.46, -2.8, -9.91], ["Si", -10.82, 0.69, -7.79], ["Si", -13.3, 0.71, -12.17], ["Si", -12.0, 2.79, -3.37], ["Si", -3.67, -0.65, -1.1], ["Si", -1.17, -0.65, -5.51], ["Si", -2.42, -2.83, -3.3], ["Si", -8.44, 4.83, -14.38], ["Si", -13.17, 0.71, -5.57], ["Si", -2.47, 2.72, -9.91], ["Si", -6.15, 3.43, -7.73], ["Si", -3.58, 3.46, -12.1], ["Si", -4.87, 1.29, -9.88], ["Si", -1.19, 0.66, -7.72], ["Si", -3.68, 0.67, -12.08], ["Si", -5.45, 2.37, -5.55], ["Si", -9.63, -9.55, -9.99], ["Si", -13.28, -8.93, -7.82], ["Si", -10.58, -8.75, -12.2], ["Si", -4.87, 1.28, -3.31], ["Si", -1.22, 0.69, -1.08], ["Si", -3.54, 0.65, -5.52], ["Si", -12.17, -5.58, -16.63], ["Si", -15.71, -4.76, -14.42], ["Si", -13.21, -4.8, -18.81], ["Si", -7.27, 5.41, -9.95], ["Si", -10.84, -7.56, -14.4], ["Si", -6.08, 4.78, -12.13], ["Si", -12.06, -5.43, -10.04], ["Si", -15.61, -4.73, -7.71], ["Si", -13.19, -4.75, -12.22], ["Si", -14.43, -6.94, -10.02], ["Si", -10.81, -7.57, -7.86], ["Si", -13.3, -7.5, -12.2], ["Si", -9.64, 6.9, -9.98], ["Si", -8.54, -8.87, -14.4], ["Si", 1.19, 3.49, -12.12], ["Si", -0.06, 1.33, -9.91], ["Si", -8.42, 4.78, -7.77], ["Si", -10.89, 4.82, -12.17], ["Si", -18.11, -6.39, -8.23], ["Si", -16.83, -5.41, -10.04], ["Si", -8.56, -8.83, -7.8], ["Si", -6.01, -8.88, -12.18], ["Si", -0.1, 1.28, -3.44], ["Si", -15.47, -7.64, -7.78], ["Si", -10.82, 4.78, -5.6], ["Si", -14.48, -1.29, -16.66], ["Si", -6.15, -5.05, -13.91], ["Si", -5.95, -9.25, -6.12], ["Si", -4.89, -7.08, -16.56], ["Si", -13.26, -3.43, -14.4], ["Si", -15.66, -3.41, -18.82], ["Si", -7.25, -5.23, -16.55], ["Si", -10.94, -4.71, -14.41], ["Si", -8.45, -4.71, -18.82], ["Si", -9.68, -7.14, -16.61], ["Si", -6.1, -7.49, -14.37], ["Si", -1.28, 4.8, -12.14], ["Nb", -15.52, -6.18, -5.53], ["Nb", -10.91, -1.95, -14.42], ["Nb", -10.85, -6.13, -12.22], ["Nb", -8.52, -6.12, -7.87], ["Nb", -7.25, -8.2, -10.0], ["Nb", -10.86, -6.15, -5.7], ["Nb", -13.26, -2.02, -12.19], ["Nb", -10.89, -2.04, -7.9], ["Nb", -9.65, -4.09, -10.05], ["Nb", -13.14, -2.01, -5.63], ["Nb", -3.67, -6.14, -7.64], ["Nb", -14.46, -4.13, -10.0], ["Nb", -1.33, -2.0, -14.28], ["Nb", -8.41, -1.96, -12.26], ["Nb", -6.16, -2.01, -7.6], ["Nb", -4.87, -4.14, -9.92], ["Nb", -3.69, 2.04, -14.29], ["Nb", -4.83, -4.22, -3.34], ["Nb", -10.81, 2.12, -12.23], ["Nb", -8.47, 2.04, -7.77], ["Nb", -7.27, 0.01, -9.91], ["Nb", -10.81, 2.05, -5.56], ["Nb", -8.41, 2.03, -1.13], ["Nb", -7.26, -0.09, -3.27], ["Nb", -3.67, -2.05, -12.07], ["Nb", -1.26, -2.03, -7.72], ["Nb", -12.05, 0.02, -10.0], ["Nb", -3.63, -2.04, -5.5], ["Nb", -1.22, -2.02, -1.1], ["Nb", -11.98, -0.07, -3.35], ["Nb", -6.03, 2.04, -12.08], ["Nb", -3.68, 2.09, -7.68], ["Nb", -2.47, -0.02, -9.89], ["Nb", -10.84, -10.3, -7.8], ["Nb", -2.42, -0.01, -3.3], ["Nb", -8.43, 6.19, -12.16], ["Nb", -13.28, -6.18, -14.4], ["Nb", -4.87, 4.08, -9.92], ["Nb", -15.64, -6.17, -12.23], ["Nb", -13.24, -6.17, -7.85], ["Nb", -12.05, -8.31, -10.07], ["Nb", -1.26, 2.07, -12.11], ["Nb", 1.14, 2.09, -7.72], ["Nb", -9.65, 4.14, -9.98], ["Nb", -1.2, 2.1, -5.56], ["Nb", -9.6, 4.13, -3.34], ["Nb", -6.08, -6.09, -18.73], ["Nb", -3.71, -6.11, -14.39], ["Nb", -14.44, -4.13, -16.61], ["Nb", -10.84, -6.18, -18.77], ["Nb", -8.53, -6.1, -14.49], ["Nb", -7.28, -8.25, -16.58]]}, "notes_on_the_results": {"doubts": ["In the relaxation up to 15 of a cell's atoms on sites moved by over 0.6 Å, so many of its defects may have changed their form, and the name says only how they began."]}, "run_times": ["relaxations with the learned potential PET-MAD, and not DFT, 4 runs (189 atoms): 27 to 76 s each on 4 vCPUs (Intel Xeon).", "PBEsol relaxation, in VASP, 7 runs (189 atoms): 319 to 4,541 s each on 32 vCPUs (AMD EPYC).", "r²SCAN single point with optical matrix elements, in VASP, 6 runs (189 atoms): 1,211 to 2,382 s each on 32 vCPUs (AMD EPYC, Intel Xeon).", "PBEsol single point with optical matrix elements, in VASP, 6 runs (189 atoms): 855 to 1,901 s each on 32 vCPUs (AMD EPYC, Intel Xeon).", "LDA single point with optical matrix elements, in VASP, 6 runs (189 atoms): 868 to 1,474 s each on 32 vCPUs (AMD EPYC, Intel Xeon)."]}